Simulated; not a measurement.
{"formula": "Sr2CdWO6", "space_group": "Fm-3m", "property": "elastic stiffness", "method": {"name": "r²SCAN, from the stresses under strains of about 1% with the atoms relaxed, at 0 K", "program": "dft", "known_error": "In our tests of r²SCAN on semiconductors and insulators without moments, the bulk modulus was typically 6% from the measured one (167 crystals), and the shear modulus 4%, mostly too high (57)."}, "notes": ["The constants are the independent ones, in Voigt's notation.", "The first three moduli are a polycrystal's, as Hill's means of Reuss's and Voigt's bounds, and they give the sound speeds and the Debye temperature. The hydrostatic bulk modulus is a single crystal's, in the limit of zero pressure. The minimum conductivity is Cahill's estimate of what vibrations alone would carry in the same solid fully disordered, at high temperature, and isn't the crystal's.", "An elastically stable crystal can still have unstable vibrations.", "The values leave out spin–orbit coupling.", "The remaining notes are on the crystal's structure and ground state.", "A real form can lie above another if it is made at high pressure or temperature. DFT can also misrank two forms, as r²SCAN puts rutile above anatase, and hcp Co above bcc.", "In a wide-gap oxide of Ti, V, Nb, Ta, Mo or W, the gap in r²SCAN is typically 0 to 15% below the measured edge of absorption, by our tests.", "With spin–orbit coupling a gap in r²SCAN is usually too narrow, so it needn't be nearer the real one than the gap without."], "caution": "The crystal's structure or ground state is in some doubt; see the notes after the results.", "values": {"bulk_modulus_GPa": 141, "shear_modulus_GPa": 49.7, "young_modulus_GPa": 133, "poisson_ratio": 0.34, "elastically_stable": true, "elastic_constants_GPa": {"C11": 249, "C12": 86.7, "C44": 35.4}, "density_g_per_cm3": 6.77, "hydrostatic_bulk_modulus_GPa": 141, "bulk_modulus_bounds_GPa": [141, 141], "shear_modulus_bounds_GPa": [45.7, 53.6], "universal_anisotropy_index": 0.86, "bulk_over_shear_modulus": 2.83, "young_moduli_along_x_y_z_GPa": [204, 204, 204], "linear_compressibilities_along_x_y_z_per_TPa": [2.37, 2.37, 2.37], "longitudinal_sound_speed_km_per_s": 5.53, "transverse_sound_speed_km_per_s": 2.71, "mean_sound_speed_km_per_s": 3.04, "debye_temperature_K": 377, "minimum_lattice_thermal_conductivity_W_per_m_K": 1.1}, "structure": {"cell": {"a": 8.227}, "sites": [["Sr", "8c", 0.25, 0.25, 0.25], ["Cd", "4a", 0, 0, 0], ["W", "4b", 0.5, 0.5, 0.5], ["O", "24e", 0.2682, 0, 0]], "relaxed_in": "r²SCAN", "starting_structure": "a calculated one from the Materials Project"}, "ground_state": {"method": "r²SCAN", "program": "dft", "energy_above_hull_meV_per_atom": 69, "magnetic_order": "none"}, "notes_on_the_results": {"notes": ["The remaining notes are on the crystal's structure and ground state.", "The crystal lies 69 meV per atom above another structure of this formula, one from the Materials Project in space group P2_1/c."]}, "run_times": {"this_property": ["r²SCAN relaxation in a fixed cell for the elastic constants, 3 runs (10 atoms, 5×5×5 k-mesh): from 4 s (1 step) to 11 s (4 steps) on 4 vCPUs (AMD EPYC), summing to 26 s."]}}